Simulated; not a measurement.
{"formula": "CaGeO3", "space_group": "Pnma", "property": "the elastic constants, and the bulk, shear and Young's moduli", "method": {"name": "small strains, starting from the crystal as relaxed in r²SCAN", "program": "VASP 6.6.1", "run_in": "r²SCAN", "as_run": ["VASP strained the relaxed crystal, in r²SCAN."], "in_general": "The cell is strained slightly along each independent direction, its atoms are relaxed, and the elastic constants are read from the stresses, in the ground state's own method and magnetic order. The moduli are Hill's means for a dense polycrystal at 0 K. They say how a perfect crystal gives at first, and nothing of when it yields or breaks. Our DFT code, VASP or ABINIT gives the forces and stresses, and our own scripts fit the constants to them. Outside our DFT code they also relax the atoms, and they correct VASP's stress for its cutoff."}, "notes": ["VASP strained the relaxed crystal, in r²SCAN."], "values": {"bulk_modulus_in_GPa": 198, "shear_modulus_in_GPa": 116, "Young's_modulus_in_GPa": 291}, "structure": {"cell": {"a": 5.293, "b": 7.455, "c": 5.266}, "sites": [["Ca", "4c", 0.0361, 0.25, 0.4928], ["Ge", "4a", 0, 0, 0], ["O", "4c", 0.4872, 0.25, 0.5693], ["O", "8d", 0.2134, 0.5359, 0.7124]], "relaxed_in": "r²SCAN", "starting_structure": "a calculated one from the Materials Project"}, "notes_on_the_results": {"notes": ["Elastic constants in GPa (atoms relaxed under strains of about 1%, x along a and y in the plane of a and b): C₁₁ = 347, C₁₂ = 126, C₁₃ = 114, C₂₂ = 331, C₂₃ = 140, C₃₃ = 345, C₄₄ = 131, C₅₅ = 96.1, C₆₆ = 146.", "A polycrystal, by Hill's mean: bulk modulus 198 GPa, shear modulus 116 GPa, Young's modulus 291 GPa, Poisson's ratio 0.26."]}, "run_times": {"this_calculation": ["The learned potential PET-OMat, finite-difference Hessian to precondition DFT's relaxation, 7 runs (20 atoms): 10 to 13 s each on 4 vCPUs (AMD EPYC), summing to 83 s.", "VASP, r²SCAN relaxation in a fixed cell for the elastic constants, 7 runs (20 atoms, 96 k-points): from 6.5 min (3 steps) to 27 min (5 steps) on 16 vCPUs, summing to 75 min.", "Together these used 20 vCPU-hours."]}}